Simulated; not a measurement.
{"formula": "AgCrP2Se6", "space_group": "C2", "property": "orbital make-up of the electronic states", "method": {"name": "r²SCAN+rVV10, with Löwdin's projections of the states", "program": "our DFT code", "known_error": "In our tests on 61 crystals, our DFT code and VASP agreed within 0.05 eV on a centre and 1 point on a share nine times in ten, but another choice of orbitals often changes a share by 10 to 60% of itself, and typically moves a centre by 0.1 eV, or by 0.3 for an early metal's d and 0.7 for a metal's p."}, "notes": ["Our DFT code projects the states on free atoms' orbitals, made orthogonal by Löwdin's method, and our own script averages over energy, so counts and shares are approximate.", "A shell's centre is the mean energy of the middle 80% of its filled states, over all its element's atoms, and its marks are the means around their 10% and 90% points. Its count includes its share of the bonds, so a formally empty shell has one too.", "Energies are from the valence-band top, and states are counted down to −12 eV, or −17 for Cr 3d, P 3p and Se 4p. A shell may have gaps between its marks, so its centre is a mean and needn't be a level. Weight in a distant band can pull a mark far out, and the centre too.", "The shares of the highest filled and the lowest empty state are means over any states that are degenerate with them. Those within 0.3 eV can differ, since a flatter band nearby can outweigh that state.", "The rest of the states lies in shells that aren't named, such as most elements' outer s, or in no orbital, as between the atoms. Most metals' empty p shells aren't projected on, so their neighbours' counts and shares take in part of that weight.", "These states are calculated without spin–orbit coupling, which would split Se 4p.", "The remaining notes are on the crystal's structure and ground state.", "Without a U, the gap in r²SCAN+rVV10 of a compound with moments on an open d shell can be several times too narrow.", "r²SCAN+rVV10 can choose the wrong magnetic order, or give one to a crystal that really has none."], "caution": "The crystal's structure or ground state is in some doubt; see the notes after the results.", "structure": {"cell": {"a": 6.32, "b": 10.955, "c": 7.023, "beta": 106.64}, "sites": [["Ag", "2a", 0, 0, 0], ["Cr", "2a", 0, 0.6656, 0], ["P", "4c", 0.0521, 0.3329, 0.1639], ["Se", "4c", 0.2192, 0.5093, 0.2534], ["Se", "4c", 0.2257, 0.6744, 0.7499], ["Se", "4c", 0.2442, 0.8143, 0.2503]], "relaxed_in": "r²SCAN+rVV10", "starting_structure": "a calculated one from the Materials Project"}, "values": {"filled_shells": {"Ag 4d": {"electrons_per_atom": 9.9, "centre_eV": -3.37, "lower_mark_eV": -4.2, "upper_mark_eV": -1.6}, "Cr 3d": {"electrons_per_atom": 4.7, "centre_eV": -2.41, "lower_mark_eV": -4.7, "upper_mark_eV": -1.1}, "P 3p": {"electrons_per_atom": 3.0, "centre_eV": null, "lower_mark_eV": null, "upper_mark_eV": -2.8}, "Se 4p": {"electrons_per_atom": 4.4, "centre_eV": -3.15, "lower_mark_eV": -6.5, "upper_mark_eV": -0.9}}, "shares_within_0.3_eV_of_the_valence_band_top_percent": {"Se 4p": 66, "Ag 4d": 16, "Cr 3d": 8, "P 3p": 5, "the rest": 4}, "shares_within_0.3_eV_of_the_conduction_band_bottom_percent": {"Cr 3d": 42, "Se 4p": 39, "P 3p": 10, "Ag 4d": 1, "the rest": 9}, "shares_of_the_highest_filled_state_percent": {"Se 4p": 65, "Ag 4d": 16, "P 3p": 9, "Cr 3d": 7, "the rest": 3}, "shares_of_the_lowest_empty_state_percent": {"Se 4p": 42, "Cr 3d": 40, "P 3p": 9, "Ag 4d": 1, "the rest": 9}, "other_spins_edge_below_the_valence_band_top_eV": 0.07, "other_spins_edge_above_the_conduction_band_bottom_eV": 0.69, "top_and_bottom_have_opposite_spins": false}, "ground_state": {"method": "r²SCAN+rVV10", "program": "our DFT code", "energy_above_hull_meV_per_atom": 0, "magnetic_order": "ferromagnetic", "kind_of_order_is_decided_in_this_method": false}, "notes_on_the_results": {"notes": ["Part of P 3p lies far down, among the s bands, which pull its lower mark down to −13.8 eV, and can pull its centre too, which comes out at −6.96 eV, so neither is given as a value.", "The remaining notes are on the crystal's structure and ground state.", "The magnetic order is undecided, since the lowest states are too close to rank with confidence.", "The gap depends on the order: in r²SCAN+rVV10 and on the same k-points, another state, with opposed spins and no net moment, has a gap that is 0.11 eV wider."]}, "run_times": {"this_property": ["Our DFT code, r²SCAN+rVV10 single point with density of states (10 atoms, 180 k-points, 1,089-point k-mesh for the density of states, spin-polarised): 2.1 min on 16 vCPUs (AMD EPYC)."]}}